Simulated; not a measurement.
{"formula": "KCdCl3", "space_group": "Pnma", "property": "electric field gradients and quadrupole couplings", "method": {"name": "r²SCAN+rVV10", "program": "dft", "known_error": "In our tests on 74 crystals, 83 quadrupole couplings of various elements lay typically 10% from the measured ones, and within 25% four times in five, though small ones can be far off."}, "notes": ["The gradients are for atoms at rest. Vzz is the tensor's principal value of largest size. A coupling is the size of eQVzz/h, for the isotope's tabulated quadrupole moment Q (Stone, IAEA, INDC(NDS)-0833, 2021). A site's number counts its element's sites in the structure's order.", "The remaining notes are on the crystal's structure and ground state.", "The gap of a halide in r²SCAN+rVV10 is typically 25 to 35% too narrow, by our tests."], "caution": "Some of these results are doubtful; see the notes after them.", "structure": {"cell": {"a": 8.687, "b": 3.985, "c": 14.473}, "sites": [["K", "4c", 0.0766, 0.25, 0.1771], ["Cd", "4c", 0.3282, 0.25, 0.9441], ["Cl", "4c", 0.2034, 0.25, 0.7873], ["Cl", "4c", 0.3372, 0.25, 0.5104], ["Cl", "4c", 0.4776, 0.25, 0.1043]], "relaxed_in": "r²SCAN+rVV10", "starting_structure": "a calculated one from the Materials Project"}, "values": {"sites": {"K": {"Vzz_1e21_V_per_m2": -0.6, "asymmetry": 0.49, "isotope": "39K", "quadrupole_coupling_size_MHz": 0.882, "highest_NQR_line_MHz": 0.458}, "Cd": {"Vzz_1e21_V_per_m2": -4.77, "asymmetry": 0.91}, "Cl1": {"Vzz_1e21_V_per_m2": 7.75, "asymmetry": 0.4, "Vzz_axis": "towards a neighbouring Cd", "isotope": "35Cl", "quadrupole_coupling_size_MHz": 15.3, "highest_NQR_line_MHz": 7.85}, "Cl2": {"Vzz_1e21_V_per_m2": -7.25, "asymmetry": 0.69, "Vzz_axis": "at 83° to its shortest bond (to Cd)", "isotope": "35Cl", "quadrupole_coupling_size_MHz": 14.3, "highest_NQR_line_MHz": 7.71}, "Cl3": {"Vzz_1e21_V_per_m2": -2.72, "asymmetry": 0.1, "Vzz_axis": "at 75° to its shortest bond (to Cd)", "isotope": "35Cl", "quadrupole_coupling_size_MHz": 5.36, "highest_NQR_line_MHz": 2.69}}}, "ground_state": {"method": "r²SCAN+rVV10", "program": "dft", "energy_above_hull_meV_per_atom": 0, "magnetic_order": "none"}, "notes_on_the_results": {"notes": ["By Löwdin's projections, Cl1's p orbital along the axis of Vzz holds 1.84 electrons, and the two across it 1.95 each on average; Cl2's p orbital along the axis of Vzz holds 1.96 electrons, and the two across it 1.88 each on average; Cl3's p orbital along the axis of Vzz holds 1.91 electrons, and the two across it 1.88 each on average. These counts move charge from anions to cations, so they compare only between sites with like neighbours, and to about 0.03 electron. In our tests an imbalance of under 0.2 electron followed the gradient poorly.", "Where the asymmetry is near 1, Vzz's sign and axis say little."]}, "run_times": {"this_property": ["r²SCAN+rVV10 single point with electric field gradients (20 atoms, 84 k-points): 13 s on 16 vCPUs (AMD EPYC).", "r²SCAN+rVV10 single point (20 atoms, 84 k-points): 14 s on 16 vCPUs (AMD EPYC).", "Together these used 7.2 vCPU-minutes."]}}